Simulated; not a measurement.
{"formula": "MnZn2Ga", "space_group": "I4/mmm", "property": "plasma frequency and Fermi velocity", "method": {"name": "r²SCAN", "program": "The DFT code and BoltzTraP2 26.3.1", "known_error": "In our tests on 28 metals, its plasma frequencies missed the measured ones by 13% in the median and were mostly too high, most of all in the magnets Fe and FeSn, at 1.7 and 2.6 times the measured."}, "notes": ["BoltzTraP2 interpolated the bands from 1092 irreducible k-points. The sums over the Fermi surface are at 300 K, without spin–orbit coupling. The plasma frequency is Drude's, unscreened. All electrons are taken to have one mean free path λ, which isn't calculated. Correlations that make electrons heavier are left out.", "These are the figures of the magnetic order that is given, and can change much with that order.", "The remaining notes are on the crystal's structure and ground state.", "r²SCAN can give a metal moments that are too large, or that the real one lacks, and can choose the wrong order."], "values": {"plasma_frequency_eV": 6.4, "rms_fermi_velocity_1e5_m_per_s": 7.59, "resistivity_times_mean_free_path_1e-16_ohm_m2": 9.59, "lowest_plasma_frequency_eV": 6.29, "highest_plasma_frequency_eV": 6.45, "resistivity_times_mean_free_path_along_best_axis_1e-16_ohm_m2": 8.85, "resistivity_times_mean_free_path_along_worst_axis_1e-16_ohm_m2": 10.0}, "structure": {"cell": {"a": 3.736, "c": 8.211}, "sites": [["Mn", "2a", 0, 0, 0], ["Zn", "4d", 0, 0.5, 0.25], ["Ga", "2b", 0, 0, 0.5]], "relaxed_in": "r²SCAN", "starting_structure": "a calculated one from the Alexandria database"}, "ground_state": {"method": "r²SCAN", "program": "dft", "energy_above_hull_meV_per_atom": 42, "magnetic_order": "antiferromagnetic"}, "notes_on_the_results": {"notes": ["The plasma frequency is 6.45 eV in the ab plane and 6.29 along c, with a root mean square of 6.40. On their own k-mesh, these sums have 0.39 states per eV and atom at the Fermi level.", "The resistivity times λ is 10.0 × 10⁻¹⁶ Ω m² in the ab plane and 8.85 along c, with a harmonic mean of 9.59.", "The remaining notes are on the crystal's structure and ground state.", "The crystal lies 42 meV per atom above another structure of this formula, one from Alexandria in space group P4/mmm."]}, "run_times": {"this_property": ["r²SCAN single point with band energies, 8 runs (8 atoms, 768 k-points, spin-polarised): from 10 s (bands at 75 k-points) to 23 s (bands at 320 k-points) on 16 vCPUs (Intel Xeon), summing to 2.4 min.", "BoltzTraP2, band interpolation and Boltzmann transport, 4 runs (8 atoms, 16 bands): from 23 s (75 irreducible k-points) to 38 s (440 irreducible k-points) on 4 vCPUs (AMD EPYC), summing to 2.1 min.", "Together these used 46 vCPU-minutes."]}}